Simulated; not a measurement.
{"formula": "TaMo7", "space_group": "Cmmm", "property": "relaxed structure and formation energy", "method": {"name": "r²SCAN", "program": "dft", "known_error": "On alloys and other crystals with few anions or none in our tests, it missed measured formation enthalpies by 0.05 eV per atom and volumes by 1.5% on average. Its competing phases and elements may have used any of our builds. Put on one zero, their energies agreed within 0.13 meV per atom in nine of ten, but about one magnetic run in fifty ended in another state."}, "notes": ["A learned potential took the relaxation's first steps, and DFT finished it. No distortion of lower symmetry was looked for, except any that an order of spins or orbitals brings, so the crystal may be unstable against one.", "The values with spin–orbit coupling rest on a further run, with no atom moved. All the others leave it out.", "The hull is built from a list of measured and predicted phases of these elements, in the same method. Most of those were relaxed by a learned potential and then loosely by DFT, which in a few left the potential's cell as it was.", "In our tests the cohesive energies of 22 transition metals missed by 0.4 eV per atom on average, and a compound carries its elements' errors in proportion.", "The states at the Fermi level are averaged over about 0.1 eV.", "A label such as Mo1 counts that element's sites, in the structure's order.", "The formation energy is relative to bcc Ta and bcc Mo."], "values": {"formation_energy_eV_per_atom": -0.065, "energy_above_hull_meV_per_atom": 7, "cohesive_energy_eV_per_atom": 5.99, "band_gap_eV": 0.0, "states_at_fermi_level_per_eV_per_atom": 0.48, "unenhanced_sommerfeld_coefficient_mJ_per_K2_per_mol_of_atoms": 1.13, "density_g_per_cm3": 11.14, "volume_Å3_per_atom": 15.88, "magnetic_order": "none", "formation_energy_with_spin_orbit_eV_per_atom": -0.067, "band_gap_with_spin_orbit_eV": 0.0, "states_at_fermi_level_with_spin_orbit_per_eV_per_atom": 0.48, "dimensions_of_bonding": 3, "is_polar": false, "nearest_neighbours_Å": {"Mo–Mo": 2.73, "Ta–Mo": 2.74}, "neighbours": {"Ta": "14 Mo (8 at 2.74 to 2.75 and 6 at 3.16 to 3.17 Å)", "Mo1": "12 Mo (4 at 2.73, 4 at 2.74 and 4 at 3.17 Å) and 2 Ta at 3.17 Å", "Mo2": "2 Ta at 2.74 Å and 12 Mo (6 at 2.74 and 6 at 3.17 Å)", "Mo3": "12 Mo (6 at 2.73 to 2.75 and 6 at 3.13 to 3.20 Å) and 2 Ta at 2.75 Å", "Mo4": "12 Mo (6 at 2.74, 2 at 2.75 and 4 at 3.17 Å) and 2 Ta at 3.16 Å"}, "lowest_mixture_of_other_formulas": [{"formula": "Ta3Mo17", "space_group": "C2/m", "share_of_atoms": 0.714, "formation_energy_eV_per_atom": -0.086, "structure_is_from": "our own calculations"}, {"formula": "TaMo15", "space_group": "Pm-3m", "share_of_atoms": 0.286, "formation_energy_eV_per_atom": -0.037, "structure_is_by_analogy": true}], "energy_above_that_mixture_meV_per_atom": 7}, "structure": {"cell": {"a": 6.337, "b": 8.956, "c": 4.479}, "sites": [["Ta", "2a", 0, 0, 0], ["Mo", "2b", 0.5, 0, 0], ["Mo", "4e", 0.25, 0.25, 0], ["Mo", "4h", 0.2529, 0, 0.5], ["Mo", "4j", 0, 0.249, 0.5]], "relaxed_in": "r²SCAN", "before_relaxation": {"source": "a calculated one from the Alexandria database", "space_group": "Cmmm", "cell": {"a": 6.351, "b": 8.994, "c": 4.503}, "sites": [["Ta", "2a", 0, 0, 0], ["Mo", "2b", 0.5, 0, 0], ["Mo", "4e", 0.25, 0.25, 0], ["Mo", "4h", 0.2526, 0, 0.5], ["Mo", "4j", 0, 0.2492, 0.5]]}}, "notes_on_the_results": {"notes": ["Another structure of this formula, one from Alexandria in space group Immm, lies 4 meV per atom below the crystal, which counts as a tie, and has nearly the same volume.", "No lower state came from starting with parallel spins."]}, "run_times": {"relaxation_and_ground_state": ["The learned potential PET-MAD, first guess at the structure, which DFT may not use (8 atoms): 19 s on 4 vCPUs (Intel Xeon).", "r²SCAN single point, 5 runs (8 atoms): from 5 s (240 k-points, light settings) to 17 s (240 k-points, spin-polarised, light settings) on 4 vCPUs (Intel Xeon), summing to 57 s.", "r²SCAN relaxation, 2 runs (8 atoms): 10 s (288 k-points, 6 steps) and 10 s (672 k-points, 5 steps) on 16 vCPUs (Intel Xeon).", "r²SCAN single point with band energies (8 atoms, 360 k-points, bands at 283 k-points): 9 s on 16 vCPUs (Intel Xeon).", "r²SCAN single point with density of states (8 atoms, 216 k-points, 1,728-point k-mesh for the density of states): 9 s on 16 vCPUs (Intel Xeon).", "r²SCAN+SOC single point with density of states (8 atoms, 216 k-points, 1,728-point k-mesh for the density of states): 24 s on 16 vCPUs (Intel Xeon).", "Together these used 22 vCPU-minutes."]}}